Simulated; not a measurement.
{"formula": "MgFeP", "space_group": "Pnma", "property": "orbital make-up of the electronic states", "method": {"name": "r²SCAN, with Löwdin's projections of the states", "program": "our DFT code", "known_error": "In our tests on 61 crystals, our DFT code and VASP agreed within 0.05 eV on a centre and 1 point on a share nine times in ten, but another choice of orbitals often changes a share by 10 to 60% of itself, and typically moves a centre by 0.1 eV, or by 0.3 for an early metal's d and 0.7 for a metal's p."}, "notes": ["Our DFT code projects the states on free atoms' orbitals, made orthogonal by Löwdin's method, and our own script averages over energy, so counts and shares are approximate.", "A shell's centre is the mean energy of the middle 80% of its filled states, over all its element's atoms, and its marks are the means around their 10% and 90% points. Its count includes its share of the bonds, so a formally empty shell has one too.", "Energies are from the Fermi level, and states are counted down to −12 eV, or −17 for P 3p. A shell may have gaps between its marks, so its centre is a mean and needn't be a level. Weight in a distant band can pull a mark far out, and the centre too.", "Densities of states are of both spins, and are converged to about 5%, except beside narrow peaks and in dips. Those at the Fermi level are averaged over about 0.1 eV, so beside a steep edge they take in its tail.", "The rest of the states lies in shells that aren't named, such as most elements' outer s, or in no orbital, as between the atoms. Most metals' empty p shells aren't projected on, so their neighbours' counts and shares take in part of that weight.", "The remaining notes are on the crystal's structure and ground state.", "r²SCAN puts the magnetic metals Cr, Fe and Co too low in energy beside many of their compounds, so one that has been made can seem unstable, most of all where that element is among its competing phases.", "r²SCAN can give a metal moments that are too large, or that the real one lacks, and can choose the wrong order."], "caution": "The crystal's structure or ground state is in some doubt; see the notes after the results.", "values": {"filled_shells": {"Fe 3d": {"electrons_per_atom": 6.9, "centre_eV": -2.8, "lower_mark_eV": -5.1, "upper_mark_eV": -0.8}, "P 3p": {"electrons_per_atom": 4.5, "centre_eV": -4.46, "lower_mark_eV": -6.7, "upper_mark_eV": -1.5}}, "states_at_the_fermi_level_per_eV_per_atom": 0.35, "mean_states_per_eV_per_atom_in_ranges_from_the_fermi_level": {"−1.5 to 0 eV": 0.49, "−0.3 to 0 eV": 0.35, "0 to 0.3 eV": 0.34, "0 to 1.5 eV": 0.56}, "shares_at_the_fermi_level_percent": {"Fe 3d": 66, "P 3p": 15, "the rest": 19}, "states_at_the_fermi_level_per_eV_per_atom_of_its_element": {"Fe 3d": 0.69, "P 3p": 0.16}}, "structure": {"cell": {"a": 6.497, "b": 3.694, "c": 7.144}, "sites": [["Mg", "4c", 0.0343, 0.25, 0.1736], ["Fe", "4c", 0.1172, 0.25, 0.5554], ["P", "4c", 0.2586, 0.25, 0.8693]], "relaxed_in": "r²SCAN", "starting_structure": "a calculated one from the Open Quantum Materials Database"}, "ground_state": {"method": "r²SCAN", "program": "our DFT code", "energy_above_hull_meV_per_atom": 103, "magnetic_order": "antiferromagnetic"}, "notes_on_the_results": {"notes": ["Within 1.5 eV of the Fermi level the density of states, per eV and atom and averaged over about 0.1 eV, is highest (0.94) at +1.35 eV. Within 1.5 eV of the Fermi level it is lowest (0.29) at +0.50 eV.", "The remaining notes are on the crystal's structure and ground state.", "Another structure of this formula, one from OQMD in space group P4/nmm, lies 56 meV per atom below the crystal."]}, "run_times": {"this_property": ["Our DFT code, r²SCAN single point with density of states (12 atoms, 300 k-points, 1,620-point k-mesh for the density of states, spin-polarised): 66 s on 16 vCPUs (AMD EPYC)."]}}